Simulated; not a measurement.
{"material": "amorphous SiO₂/largely crystalline HfO₂ with an oxide layer of 75% P and 25% Dy", "family": "dipole layers between amorphous silica and largely crystalline hafnia", "design": {"dopant": "Dy", "codopant": "P", "share": 75}, "added_cations_1e14_per_cm2": {"Dy": 1.81, "P": 5.44}, "method": "Learned potentials made this structure. NEP89 quenched the two films, and PET-MAD relaxed them, and then, with every mass set to 25 u, melted the middle of the stack at 5000 K, held it at 3200 K for 4.5 ps, cooled it to 1400 K in 9 ps and then to 100 K, and relaxed it. r²SCAN in our DFT code at 500 eV (PAW, Γ point, dipole correction) then relaxed it for up to 12 steps, towards 0.12 eV/Å. Atoms tagged 0 stayed where the potentials put them, and those tagged 2 moved as one body. The undoped stacks' and crystalline oxides' values were calculated beforehand in our DFT code, with the same PAW files. A threshold shift is the vacuum step of a blank, which is the same stack with a layer of HfO₂, less this stack's. The learned potential is poor for open 4f shells, so it melted Y in place of Dy, and only the DFT relaxation tells the two apart. There Dy is trivalent, with its 4f electrons held in the core, so their levels are left out of the gap. In trials with P alone, no chain of bonds joined the silica to the hafnia in 3 of 16 cells. The shift of such a cell is that of two separate faces with the oxide between them, and not of a bonded gate stack.", "check_against_measurements": "This method missed its check: for six elements, differences between mean shifts were 0.32 V off, where 0.25 was allowed and predicting no change gives 0.44. That supports a large change's direction, and not its size. The other quantities are unchecked. Measured with Dy alone, in other stacks: about −0.25 V from a 1 nm cap, of which an unknown share reached the interface (Van Elshocht et al., Journal of Vacuum Science and Technology B 27, 209, 2009). No measured shift was compared for P.", "limits": "There is no silicon channel, gate metal or fixed charge, and the layer was put at the interface by hand. The potentials have no explicit long-range electrostatics. PET-MAD's energies favour large dipoles more than r²SCAN's do, so it probably exaggerates differences between layers. The slab's free faces can set its gap. The melt's height is fixed by an assumed volume for each oxide, which the added thickness mostly repeats.", "note": "This is one small glass. Its step scatters from glass to glass by 0.6 to 1.2 V, depending on the layer, so only the mean of many is a prediction. A state's shares are as our DFT code divides it among the atoms, and another division would give other shares.", "caution": "Some of these results are doubtful; see the notes after them.", "zero_of_the_shifts": "The blank only adds HfO₂ to HfO₂, which should shift nothing, yet its vacuum step lies 0.26 ± 0.05 V from that of the stack with no layer, for an unknown cause. So the zero of these shifts is unsure by about that much, and those from the blank were mostly more negative than the measured ones.", "threshold_shift_of_all_cells_V": {"mean": -0.463, "standard_error": 0.103, "cells": 126, "mean_from_the_stack_with_no_layer": -0.189}, "r2SCAN": {"vacuum_step_hafnia_less_silica_eV": -1.078, "slab_gap_eV": 4.441, "highest_filled_state_shares": {"O": 0.95, "Si": 0.0, "Hf": 0.05, "P": 0.0, "Dy": 0.0}, "lowest_empty_state_shares": {"O": 0.39, "Si": 0.0, "Hf": 0.61, "P": 0.0, "Dy": 0.0}, "threshold_shift_V": -0.599, "largest_force_left_eV_per_angstrom": 0.663, "dopants": {"Dy": {"effective_coordination_number": 5.6, "oxygen_bond_angstrom": 2.27, "share_of_its_oxygens_on_Si": 0.0, "share_of_its_oxygens_on_Hf": 0.67}, "P": {"effective_coordination_number": 3.92, "oxygen_bond_angstrom": 1.538, "share_of_its_oxygens_on_Si": 0.13, "share_of_its_oxygens_on_Hf": 0.65}}, "Si_O_Si_bridges": 46, "oxygens_on_one_Si": 4, "O_O_bonds": 0}, "structure_from_the_learned_potentials": {"cell_angstrom": [10.5, 10.5, 30.0], "elements": "O O O O Si O O Si Si Si O O Si O O O O Si Si O O O O O Si Si O Si O O O O O Si Si Si O Si Si Si Si O O O O O O Si O O O O O O O O O O Si Si Si O O Si O O Si O O O Si O O O Hf O O Hf O O O Hf O O Hf O Hf Hf O O O O Hf Hf Hf O O O Hf Hf O O O O O O O Hf Hf Hf Hf O O Hf Hf O O O O Hf O O Hf Hf O Hf O Hf O O O Hf O O O O O O Hf O O O O O O P O P O O O O O P P O O O P Dy O O O O O O O P O Dy", "tags": "01001011111001110110111010011010100000000111001001101010000100000110111021211212122221222112111221122222221111111222111112112112121212122222121111111111111111111111111111", "positions_angstrom": [[6.782, 2.084, 7.407], [6.806, 4.99, 10.94], [2.41, 1.189, 8.205], [6.141, 0.869, 5.168], [0.374, 6.107, 13.67], [6.708, 7.78, 6.436], [7.886, 8.804, 16.126], [0.016, 0.918, 11.404], [9.952, 4.805, 9.636], [6.702, 8.466, 11.754], [4.893, 1.99, 11.921], [4.824, 8.987, 5.289], [7.979, 6.825, 6.854], [4.608, 4.712, 12.197], [4.726, 6.065, 9.902], [9.663, 8.59, 10.572], [10.348, 5.186, 8.089], [2.501, 0.308, 9.589], [8.679, 7.574, 9.764], [9.706, 1.882, 7.81], [1.455, 0.833, 10.676], [8.054, 8.6, 12.652], [9.363, 6.189, 10.208], [5.014, 4.557, 7.605], [5.265, 0.686, 10.996], [10.426, 5.354, 6.474], [1.465, 5.712, 6.022], [1.011, 3.621, 11.797], [2.173, 9.282, 9.197], [2.702, 5.34, 8.3], [0.799, 4.156, 10.267], [10.083, 3.88, 5.918], [0.05, 2.352, 12.168], [9.359, 0.531, 8.644], [7.016, 2.098, 5.795], [4.957, 0.007, 5.896], [5.346, 5.989, 5.346], [6.513, 0.741, 8.264], [1.21, 9.049, 7.928], [5.143, 7.518, 5.956], [9.977, 2.309, 6.264], [5.704, 7.218, 12.149], [10.252, 10.192, 12.442], [0.732, 4.889, 12.705], [9.336, 6.486, 5.979], [7.905, 10.429, 8.283], [3.91, 0.205, 10.314], [2.366, 6.455, 7.173], [0.948, 1.643, 5.929], [5.937, 9.93, 11.809], [6.207, 1.151, 9.783], [7.331, 5.355, 7.043], [10.482, 7.52, 12.949], [8.602, 1.874, 5.455], [4.035, 3.572, 9.882], [1.222, 7.476, 7.718], [6.362, 3.542, 5.394], [3.753, 7.246, 6.819], [2.174, 0.802, 6.609], [5.465, 5.817, 11.342], [5.979, 4.816, 6.324], [10.334, 9.829, 8.203], [5.356, 10.391, 7.493], [4.13, 4.898, 8.921], [1.809, 9.721, 6.58], [7.184, 7.998, 10.268], [4.033, 3.344, 11.505], [3.577, 0.885, 5.788], [9.415, 0.892, 10.213], [2.532, 3.123, 12.013], [9.64, 8.696, 12.21], [8.545, 7.534, 8.174], [7.626, 5.683, 23.006], [7.493, 3.39, 16.127], [2.374, 6.802, 23.302], [0.909, 7.527, 19.164], [0.395, 2.557, 18.853], [9.376, 1.55, 23.304], [7.714, 10.091, 20.426], [7.624, 8.209, 22.814], [5.63, 1.663, 15.925], [4.124, 4.218, 24.402], [4.116, 2.961, 22.819], [5.874, 8.174, 24.765], [2.374, 1.553, 23.304], [2.57, 4.224, 19.977], [5.876, 6.8, 23.297], [4.124, 9.467, 24.4], [2.377, 5.368, 24.832], [1.58, 1.279, 17.238], [9.41, 7.702, 20.965], [0.621, 8.208, 22.816], [7.37, 7.902, 20.483], [1.059, 8.454, 17.237], [3.335, 5.162, 18.045], [5.878, 5.366, 24.826], [0.622, 2.959, 22.821], [2.301, 1.852, 21.138], [2.321, 0.517, 19.132], [5.875, 1.551, 23.302], [9.375, 2.923, 24.774], [2.372, 8.175, 24.772], [5.874, 0.115, 24.829], [2.376, 0.117, 24.83], [4.124, 0.436, 23.01], [7.624, 2.958, 22.818], [5.816, 3.991, 20.871], [9.043, 4.671, 16.276], [4.1, 3.012, 20.536], [7.746, 3.983, 20.716], [3.969, 7.903, 20.591], [3.866, 6.768, 19.013], [7.061, 8.066, 18.409], [0.624, 9.464, 24.401], [7.625, 9.463, 24.399], [9.375, 0.113, 24.831], [9.949, 5.74, 14.916], [0.354, 10.313, 19.714], [2.274, 7.085, 21.284], [0.757, 3.238, 20.764], [9.965, 4.764, 20.82], [7.625, 0.434, 23.012], [9.862, 6.214, 19.442], [6.141, 2.54, 17.564], [9.374, 8.172, 24.768], [0.889, 8.669, 20.798], [2.718, 9.568, 20.617], [7.626, 4.217, 24.399], [5.462, 9.384, 20.164], [9.374, 5.366, 24.828], [9.825, 4.973, 17.988], [0.625, 4.215, 24.405], [4.887, 3.975, 18.162], [5.874, 2.926, 24.77], [2.497, 9.462, 18.003], [0.625, 0.432, 23.011], [0.627, 5.681, 23.012], [2.373, 2.925, 24.776], [9.377, 6.8, 23.299], [4.116, 8.211, 22.816], [9.455, 2.153, 21.134], [4.124, 5.685, 23.011], [7.428, 2.88, 12.304], [5.77, 7.029, 21.222], [1.525, 6.432, 16.888], [0.968, 2.665, 17.337], [10.304, 9.464, 15.895], [7.965, 4.159, 11.658], [2.464, 8.248, 15.672], [2.008, 3.763, 17.293], [10.324, 2.95, 16.372], [1.925, 6.252, 14.319], [8.409, 0.328, 14.762], [2.494, 6.723, 15.672], [7.974, 7.686, 17.249], [3.743, 5.957, 16.088], [7.744, 2.989, 19.023], [6.454, 0.758, 18.696], [8.905, 10.076, 15.976], [7.051, 2.029, 14.419], [5.841, 1.255, 21.094], [8.773, 0.406, 17.228], [9.415, 7.749, 17.815], [3.975, 1.652, 19.101], [8.798, 3.785, 10.322], [7.709, 6.333, 16.636], [7.86, 5.942, 19.93], [6.284, 0.175, 20.094], [8.63, 5.036, 12.65], [9.048, 1.072, 19.253]]}, "structure_after_r2SCAN": {"cell_angstrom": [10.5, 10.5, 30.0], "elements": "O O O O Si O O Si Si Si O O Si O O O O Si Si O O O O O Si Si O Si O O O O O Si Si Si O Si Si Si Si O O O O O O Si O O O O O O O O O O Si Si Si O O Si O O Si O O O Si O O O Hf O O Hf O O O Hf O O Hf O Hf Hf O O O O Hf Hf Hf O O O Hf Hf O O O O O O O Hf Hf Hf Hf O O Hf Hf O O O O Hf O O Hf Hf O Hf O Hf O O O Hf O O O O O O Hf O O O O O O P O P O O O O O P P O O O P Dy O O O O O O O P O Dy", "tags": "01001011111001110110111010011010100000000111001001101010000100000110111021211212122221222112111221122222221111111222111112112112121212122222121111111111111111111111111111", "positions_angstrom": [[6.782, 2.084, 7.407], [6.917, 5.202, 10.696], [2.41, 1.189, 8.205], [6.141, 0.869, 5.168], [0.594, 6.559, 13.575], [6.708, 7.78, 6.436], [8.388, 9.968, 15.58], [0.06, 1.133, 11.366], [10.043, 4.996, 9.656], [6.723, 8.532, 11.747], [4.77, 1.973, 11.906], [4.824, 8.987, 5.289], [7.979, 6.825, 6.854], [4.86, 4.696, 12.147], [4.694, 6.098, 9.886], [9.593, 8.811, 10.447], [10.348, 5.186, 8.089], [2.507, 0.325, 9.602], [8.666, 7.686, 9.748], [9.706, 1.882, 7.81], [1.519, 0.974, 10.685], [8.113, 8.684, 12.595], [9.421, 6.352, 10.26], [5.014, 4.557, 7.605], [5.239, 0.697, 10.999], [10.426, 5.354, 6.474], [1.465, 5.712, 6.022], [1.063, 3.891, 11.92], [2.121, 9.304, 9.229], [2.702, 5.34, 8.3], [0.869, 4.488, 10.414], [10.083, 3.88, 5.918], [0.105, 2.58, 12.116], [9.359, 0.531, 8.644], [7.016, 2.098, 5.795], [4.957, 0.007, 5.896], [5.346, 5.989, 5.346], [6.513, 0.741, 8.264], [1.21, 9.049, 7.928], [5.143, 7.518, 5.956], [9.977, 2.309, 6.264], [5.774, 7.239, 12.135], [10.231, 10.403, 12.381], [0.751, 5.107, 12.926], [9.336, 6.486, 5.979], [7.905, 10.429, 8.283], [3.923, 0.142, 10.289], [2.366, 6.455, 7.173], [0.948, 1.643, 5.929], [5.931, 9.954, 11.803], [6.172, 1.151, 9.769], [7.331, 5.355, 7.043], [10.65, 7.771, 12.608], [8.602, 1.874, 5.455], [4.029, 3.593, 9.896], [1.222, 7.476, 7.718], [6.362, 3.542, 5.394], [3.753, 7.246, 6.819], [2.174, 0.802, 6.609], [5.541, 5.887, 11.26], [5.979, 4.816, 6.324], [10.334, 9.829, 8.203], [5.356, 10.391, 7.493], [4.13, 4.898, 8.921], [1.809, 9.721, 6.58], [7.167, 8.064, 10.248], [4.072, 3.394, 11.524], [3.577, 0.885, 5.788], [9.466, 1.033, 10.175], [2.59, 3.423, 12.118], [9.658, 8.918, 12.074], [8.545, 7.534, 8.174], [8.279, 7.433, 22.452], [7.796, 4.521, 15.767], [3.027, 8.552, 22.749], [1.498, 9.138, 18.593], [1.327, 3.86, 18.365], [10.029, 3.301, 22.75], [8.442, 11.758, 19.881], [8.277, 9.96, 22.26], [5.732, 3.067, 15.483], [4.777, 5.969, 23.849], [4.769, 4.712, 22.266], [6.527, 9.925, 24.212], [3.027, 3.304, 22.75], [3.106, 5.891, 19.388], [6.529, 8.551, 22.744], [4.776, 11.218, 23.847], [3.03, 7.118, 24.279], [2.284, 2.804, 16.467], [10.089, 9.307, 20.474], [1.274, 9.959, 22.263], [8.052, 9.539, 20.0], [1.565, 9.842, 16.557], [3.807, 6.765, 17.56], [6.53, 7.117, 24.272], [1.275, 4.71, 22.268], [2.979, 3.577, 20.617], [2.88, 2.051, 18.389], [6.528, 3.302, 22.749], [10.028, 4.674, 24.22], [3.025, 9.926, 24.218], [6.527, 1.866, 24.275], [3.028, 1.868, 24.276], [4.777, 2.187, 22.457], [8.277, 4.709, 22.265], [6.459, 5.564, 20.284], [9.253, 5.773, 16.387], [4.706, 4.659, 19.9], [8.387, 5.583, 20.135], [4.637, 9.522, 19.998], [4.488, 8.383, 18.421], [7.683, 9.62, 17.957], [1.277, 11.214, 23.847], [8.278, 11.214, 23.846], [10.028, 1.864, 24.277], [10.118, 6.545, 14.814], [0.982, 11.919, 19.152], [2.937, 8.769, 20.717], [1.358, 4.854, 20.204], [10.592, 6.391, 20.455], [8.278, 2.184, 22.458], [10.535, 7.758, 18.994], [6.313, 3.883, 17.077], [10.027, 9.923, 24.215], [1.533, 10.301, 20.208], [3.39, 11.157, 19.835], [8.279, 5.968, 23.845], [6.182, 11.006, 19.722], [10.026, 7.117, 24.274], [10.577, 6.281, 17.782], [1.278, 5.966, 23.852], [5.308, 5.519, 17.79], [6.526, 4.677, 24.217], [2.93, 10.988, 17.191], [1.278, 2.183, 22.457], [1.28, 7.432, 22.458], [3.026, 4.676, 24.222], [10.03, 8.55, 22.745], [4.769, 9.962, 22.263], [10.052, 3.804, 20.506], [4.777, 7.435, 22.458], [7.229, 2.847, 11.72], [6.428, 8.666, 20.671], [2.1, 7.796, 16.513], [1.598, 4.114, 16.777], [10.759, 10.761, 15.235], [7.89, 4.144, 11.352], [2.653, 9.32, 14.767], [2.516, 5.291, 16.629], [10.679, 4.18, 16.184], [2.149, 6.922, 14.055], [8.722, 1.597, 14.376], [2.85, 7.84, 15.108], [8.486, 8.998, 16.824], [4.223, 7.31, 15.48], [8.414, 4.693, 18.341], [7.118, 2.313, 18.167], [9.349, 11.296, 15.482], [7.314, 3.219, 14.013], [6.529, 2.914, 20.524], [9.322, 1.482, 16.817], [9.979, 9.026, 17.238], [4.597, 3.192, 18.487], [8.888, 3.914, 10.155], [8.089, 7.591, 16.452], [8.525, 7.552, 19.432], [6.995, 1.79, 19.599], [8.412, 4.745, 12.641], [9.7, 2.708, 18.557]]}, "notes_on_the_results": {"known_limit": "Where our DFT code holds a lanthanide's 4f shell in the core, it uses pslibrary's PAW files with an added f projector. That projector was set by agreement with VASP, so a repeat in VASP isn't wholly independent. "}, "run_times": ["melt and quench of 2 cells with the learned potential PET-MAD, 64 runs (170 atoms): 3,767 to 6,128 s each on 4 vCPUs (AMD EPYC).", "r²SCAN relaxation in our DFT code, 128 runs (170 atoms): 126 to 942 s each on 16 vCPUs (AMD EPYC, Intel Xeon).", "HSE06 single point in our DFT code, 4 runs (170 atoms): 458 to 932 s each on 16 vCPUs (AMD EPYC, Intel Xeon)."]}